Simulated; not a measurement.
{"series": "Ions by the loss of Me from Mo(NtBu)ₙMe2, in the gas", "what_changes": "the number of NtBu ligands, n", "about": "These values are gathered from the members' own records, and the series may have further members that aren't given here. A pair of members is compared in the methods that have both. The methods disagree on it if two put it in opposite orders, each by more than any stated margin, and it's otherwise too close to tell if one is within that margin. Signs are counted likewise. A percentage is null where the mean size is within the margin. Agreement between methods doesn't show that they're right.", "quantities": [{"quantity": "the threshold at 0 K of dissociative attachment, with the electron on what is lost, in eV", "methods_and_checks": ["A threshold is the least energy that an electron has to bring for the parts at rest, with no barrier or resonance calculated, and a negative one means that the step gives out energy. Single points in PySCF, in a triple-zeta basis with diffuse functions (quadruple zeta for CCSD(T)), on ωB97X-D3(BJ) structures, with a shared spin–orbit shift and, unless the value is vertical, zero-point energy. A member may never have been made. Each ion has the lowest form that any start reached. Other isomers weren't searched for, and may lie lower. Thresholds of attachment aren't checked against measurements."], "members": [{"member": "e⁻ + MoMe2 → MoMe + CH3⁻", "ωB97M-V": 2.3, "PBE0-D3(BJ)": 2.36, "r²SCAN-D4": 2.33, "B2GP-PLYP-D3(BJ)": 2.37, "CCSD(T)": 2.25}, {"member": "e⁻ + Mo(NtBu)Me2 → Mo(NtBu)Me + CH3⁻", "ωB97M-V": 2.61, "PBE0-D3(BJ)": 2.66, "r²SCAN-D4": 2.62, "B2GP-PLYP-D3(BJ)": 2.72}, {"member": "e⁻ + Mo(NtBu)2Me2 → Mo(NtBu)2Me + CH3⁻", "ωB97M-V": 2.89, "PBE0-D3(BJ)": 3.0, "r²SCAN-D4": 2.96, "B2GP-PLYP-D3(BJ)": 3.12}], "agreement": {"margin": 0.05, "all methods": {"on_each_member's_sign": {"agree": 3, "disagree": 0}, "on_each_pair's_order": {"agree": 3, "disagree": 0}}, "PBE0-D3(BJ) against ωB97M-V": {"on_each_member's_sign": {"agree": 3, "disagree": 0}, "on_each_pair's_order": {"agree": 3, "disagree": 0}, "mean_difference": 0.0733, "mean_absolute_difference_as_percent_of_the_mean_size": 2.8, "mean_absolute_difference_in_changes_between_members_as_percent_of_their_mean_size": 10.2}, "r²SCAN-D4 against ωB97M-V": {"on_each_member's_sign": {"agree": 3, "disagree": 0}, "on_each_pair's_order": {"agree": 3, "disagree": 0}, "mean_difference": 0.0367, "mean_absolute_difference_as_percent_of_the_mean_size": 1.4, "mean_absolute_difference_in_changes_between_members_as_percent_of_their_mean_size": 10.2}, "B2GP-PLYP-D3(BJ) against ωB97M-V": {"on_each_member's_sign": {"agree": 3, "disagree": 0}, "on_each_pair's_order": {"agree": 3, "disagree": 0}, "mean_difference": 0.137, "mean_absolute_difference_as_percent_of_the_mean_size": 5.3, "mean_absolute_difference_in_changes_between_members_as_percent_of_their_mean_size": 27.1}}}, {"quantity": "the threshold at 0 K of dissociative ionisation, in eV", "methods_and_checks": ["A threshold is the least energy that an electron has to bring for the parts at rest, with no barrier or resonance calculated, and a negative one means that the step gives out energy. Single points in PySCF, in a triple-zeta basis with diffuse functions (quadruple zeta for CCSD(T)), on ωB97X-D3(BJ) structures, with a shared spin–orbit shift and, unless the value is vertical, zero-point energy. A member may never have been made. Each ion has the lowest form that any start reached. Other isomers weren't searched for, and may lie lower. The check that follows covers only the members that are marked as within it. On 16 measured thresholds of dissociative ionisation (of halomethanes, three hydrides and three carbonyls), ωB97M-V is off by a mean of 0.25 eV (2.1%), which passes the limit of 3% that was set beforehand, as do its trends."], "members": [{"member": "e⁻ + MoMe2 → MoMe⁺ + CH3 + 2 e⁻", "ωB97M-V": 9.51, "PBE0-D3(BJ)": 9.63, "r²SCAN-D4": 9.75, "B2GP-PLYP-D3(BJ)": 9.57, "CCSD(T)": 9.66}, {"member": "e⁻ + Mo(NtBu)Me2 → Mo(NtBu)Me⁺ + CH3 + 2 e⁻", "note": "In the reference determinant of B2GP-PLYP-D3(BJ), Mo(NtBu)Me⁺ is a mixture of spins (⟨S²⟩ is 2.30, against 2.00 for a pure triplet), which makes B2GP-PLYP-D3(BJ) less sure.", "ωB97M-V": 9.04, "PBE0-D3(BJ)": 8.91, "r²SCAN-D4": 8.78, "B2GP-PLYP-D3(BJ)": 8.95}, {"member": "e⁻ + Mo(NtBu)2Me2 → Mo(NtBu)2Me⁺ + CH3 + 2 e⁻", "ωB97M-V": 9.51, "PBE0-D3(BJ)": 9.34, "r²SCAN-D4": 9.22, "B2GP-PLYP-D3(BJ)": 9.16}], "agreement": {"margin": 0.05, "all methods": {"on_each_member's_sign": {"agree": 3, "disagree": 0}, "on_each_pair's_order": {"agree": 2, "disagree": 0, "too_close_to_tell": 1}}, "PBE0-D3(BJ) against ωB97M-V": {"on_each_member's_sign": {"agree": 3, "disagree": 0}, "on_each_pair's_order": {"agree": 2, "disagree": 0, "too_close_to_tell": 1}, "mean_difference": -0.06, "mean_absolute_difference_as_percent_of_the_mean_size": 1.5, "mean_absolute_difference_in_changes_between_members_as_percent_of_their_mean_size": 61.7}, "r²SCAN-D4 against ωB97M-V": {"on_each_member's_sign": {"agree": 3, "disagree": 0}, "on_each_pair's_order": {"agree": 2, "disagree": 0, "too_close_to_tell": 1}, "mean_difference": -0.103, "mean_absolute_difference_as_percent_of_the_mean_size": 2.8, "mean_absolute_difference_in_changes_between_members_as_percent_of_their_mean_size": 112.8}, "B2GP-PLYP-D3(BJ) against ωB97M-V": {"on_each_member's_sign": {"agree": 3, "disagree": 0}, "on_each_pair's_order": {"agree": 2, "disagree": 0, "too_close_to_tell": 1}, "mean_difference": -0.127, "mean_absolute_difference_as_percent_of_the_mean_size": 1.8, "mean_absolute_difference_in_changes_between_members_as_percent_of_their_mean_size": 87.2}}}, {"quantity": "the threshold at 0 K of dissociative attachment, with the electron on what remains, in eV", "methods_and_checks": ["A threshold is the least energy that an electron has to bring for the parts at rest, with no barrier or resonance calculated, and a negative one means that the step gives out energy. Single points in PySCF, in a triple-zeta basis with diffuse functions (quadruple zeta for CCSD(T)), on ωB97X-D3(BJ) structures, with a shared spin–orbit shift and, unless the value is vertical, zero-point energy. A member may never have been made. Each ion has the lowest form that any start reached. Other isomers weren't searched for, and may lie lower. Thresholds of attachment aren't checked against measurements."], "members": [{"member": "e⁻ + MoMe2 → MoMe⁻ + CH3", "note": "In the reference determinant of B2GP-PLYP-D3(BJ), MoMe⁻ is a mixture of spins (⟨S²⟩ is 6.60, against 6.00 for a pure quintet), which makes B2GP-PLYP-D3(BJ) less sure.", "ωB97M-V": 1.77, "PBE0-D3(BJ)": 1.93, "r²SCAN-D4": 1.85, "B2GP-PLYP-D3(BJ)": 1.87, "CCSD(T)": 1.67}, {"member": "e⁻ + Mo(NtBu)Me2 → Mo(NtBu)Me⁻ + CH3", "note": "In the reference determinant of B2GP-PLYP-D3(BJ), Mo(NtBu)Me⁻ is a mixture of spins (⟨S²⟩ is 2.35, against 2.00 for a pure triplet), which makes B2GP-PLYP-D3(BJ) less sure.", "ωB97M-V": 1.72, "PBE0-D3(BJ)": 1.94, "r²SCAN-D4": 1.89, "B2GP-PLYP-D3(BJ)": 1.81}, {"member": "e⁻ + Mo(NtBu)2Me2 → Mo(NtBu)2Me⁻ + CH3", "note": "The methods disagree on the spin of Mo(NtBu)2Me⁻: the triplet is lower in PBE0-D3(BJ), by up to 0.04 eV. The relaxed Mo(NtBu)2Me⁻ is taken as the singlet in every method.", "ωB97M-V": 1.68, "PBE0-D3(BJ)": 1.93, "r²SCAN-D4": 1.87, "B2GP-PLYP-D3(BJ)": 2.03}], "agreement": {"margin": 0.05, "all methods": {"on_each_member's_sign": {"agree": 3, "disagree": 0}, "on_each_pair's_order": {"agree": 0, "disagree": 1, "too_close_to_tell": 2}}, "PBE0-D3(BJ) against ωB97M-V": {"on_each_member's_sign": {"agree": 3, "disagree": 0}, "on_each_pair's_order": {"agree": 0, "disagree": 0, "too_close_to_tell": 3}, "mean_difference": 0.21, "mean_absolute_difference_as_percent_of_the_mean_size": 12.2, "mean_absolute_difference_in_changes_between_members_as_percent_of_their_mean_size": 100.0}, "r²SCAN-D4 against ωB97M-V": {"on_each_member's_sign": {"agree": 3, "disagree": 0}, "on_each_pair's_order": {"agree": 0, "disagree": 0, "too_close_to_tell": 3}, "mean_difference": 0.147, "mean_absolute_difference_as_percent_of_the_mean_size": 8.5, "mean_absolute_difference_in_changes_between_members_as_percent_of_their_mean_size": 122.2}, "B2GP-PLYP-D3(BJ) against ωB97M-V": {"on_each_member's_sign": {"agree": 3, "disagree": 0}, "on_each_pair's_order": {"agree": 0, "disagree": 1, "too_close_to_tell": 2}, "mean_difference": 0.18, "mean_absolute_difference_as_percent_of_the_mean_size": 10.4, "mean_absolute_difference_in_changes_between_members_as_percent_of_their_mean_size": 288.9}}}]}